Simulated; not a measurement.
{"formula": "C8H11Cl3CuN4O3", "space_group": "P-1", "property": "magnetic ground state among collinear orders", "method": {"name": "r²SCAN+rVV10", "program": "dft", "known_error": "On insulators without a U in our tests, it told rightly whether a magnet has a net moment or is an antiferromagnet in 124 of 135, missed measured ordered moments by 0.4 μB on average, and gave an order to 9 of 22 that really have none. Its competing phases and elements may have used any of our builds. Put on one zero, their energies agreed within 0.13 meV per atom in nine of ten, but about one magnetic run in fifty ended in another state."}, "notes": ["The moments are spins alone, and a site's is that within a sphere whose radius is about 0.4 of its atom's shortest bond.", "A label such as N2 counts that element's sites, in the structure's order.", "r²SCAN binds monovalent Cu in halides too weakly against divalent Cu and the metal, by 0.3 to 0.5 eV for each Cu atom in our tests against measurement. So it makes the real CuCl, CuBr and CuI unstable, and halides with less Cu too stable.", "Without a U, the gap in r²SCAN+rVV10 of a compound with moments on an open d shell can be several times too narrow."], "caution": "Some of these results are doubtful; see the notes after them.", "structure": {"cell": {"a": 7.411, "b": 8.616, "c": 10.563, "alpha": 95.98, "beta": 100.21, "gamma": 101.67}, "sites": [["Cu", "2i", 0.0743, 0.4496, 0.3495], ["C", "2i", 0.1028, 0.1289, 0.3646], ["C", "2i", 0.3063, 0.032, 0.5262], ["C", "2i", 0.3124, 0.1415, 0.9306], ["C", "2i", 0.3299, 0.3083, 0.5263], ["C", "2i", 0.3981, 0.1852, 0.5798], ["C", "2i", 0.4114, 0.6808, 0.9489], ["C", "2i", 0.4303, 0.1066, 0.15], ["C", "2i", 0.4554, 0.274, 0.937], ["O", "2i", 0.0202, 0.8991, 0.7345], ["O", "2i", 0.0707, 0.7717, 0.0112], ["O", "2i", 0.4181, 0.0364, 0.2431], ["N", "2i", 0.163, 0.0067, 0.4236], ["N", "2i", 0.1871, 0.2821, 0.4259], ["N", "2i", 0.304, 0.0615, 0.0321], ["N", "2i", 0.4252, 0.7628, 0.8494], ["H", "2i", 0.0293, 0.2862, 0.061], ["H", "2i", 0.0487, 0.7208, 0.0869], ["H", "2i", 0.0998, 0.892, 0.3796], ["H", "2i", 0.1995, 0.9571, 0.025], ["H", "2i", 0.2028, 0.0928, 0.8449], ["H", "2i", 0.293, 0.5791, 0.9334], ["H", "2i", 0.3411, 0.9267, 0.5624], ["H", "2i", 0.333, 0.724, 0.761], ["H", "2i", 0.3903, 0.4324, 0.5679], ["H", "2i", 0.465, 0.3391, 0.8558], ["H", "2i", 0.5162, 0.2094, 0.6608], ["Cl", "2i", 0.0639, 0.3643, 0.7427], ["Cl", "2i", 0.1976, 0.6463, 0.5641], ["Cl", "2i", 0.2677, 0.4534, 0.2035]], "relaxed_in": "r²SCAN+rVV10", "starting_structure": "a measured one from the Crystallography Open Database"}, "values": {"magnetic_order": "ferromagnetic", "kind_of_order_is_decided_in_this_method": false, "net_moment_μB_per_formula_unit": 1.0, "magnetisation_T": 0.036, "site_moments_μB": {"Cu": 0.6, "N2": 0.06, "Cl1": 0.07, "Cl2": 0.06, "Cl3": 0.09}, "list_of_orders": [{"order": "spins opposed in none of the Cu–Cu pairs at 3.62 Å, all at 6.39 Å, none at 7.44 Å and all at 8.62 Å", "energy_meV_per_magnetic_atom": 0.0}, {"order": "spins opposed in none of the Cu–Cu pairs at 3.62 Å, all at 6.39 Å, all at 7.44 Å and all at 8.62 Å", "energy_meV_per_magnetic_atom": 0.0}, {"order": "spins opposed in none of the Cu–Cu pairs at 3.62 Å, none at 6.39 Å, none at 7.44 Å and all at 8.62 Å", "energy_meV_per_magnetic_atom": 0.0}, {"order": "spins opposed in none of the Cu–Cu pairs at 3.62 Å, none at 6.39 Å, all at 7.44 Å and all at 8.62 Å", "energy_meV_per_magnetic_atom": 0.0}, {"order": "parallel spins", "energy_meV_per_magnetic_atom": 0}, {"order": "spins opposed in all of the Cu–Cu pairs at 3.62 Å, none at 6.39 Å, none at 7.44 Å and all at 8.62 Å", "energy_meV_per_magnetic_atom": 0.7}]}, "ground_state": {"method": "r²SCAN+rVV10", "program": "dft", "energy_above_hull_meV_per_atom": 175}, "notes_on_the_results": {"notes": ["By their coarse meshes of k-points, the list's energies can be several meV off.", "The lowest orders that were compared lie within 1 meV per magnetic atom of each other, so in this method the crystal would order only below about 10 K, if at all, unless other pairs of spins couple more strongly.", "The magnetic order is undecided, since the lowest states are too close to rank with confidence. One of them has opposed spins and no net moment, and the values are for another.", "This is the lowest state found from 17 collinear starts. The list's distances and energies, per Cu, are from rougher runs with fewer k-points, on the structure relaxed from parallel spins. With the full k-points, and relaxed only where that promised a gain, the best other state lies within 0.1 meV per Cu of it. In the rougher runs, an opposed order at +0.7 meV per Cu has a gap in r²SCAN+rVV10 that is 0.08 eV wider than parallel spins'. The list leaves out further states, from 0.0 up."]}}